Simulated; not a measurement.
{"formula": "KMgVBr6", "space_group": "C2/c", "property": "Bader charges", "method": {"name": "r²SCAN+U+rVV10 (U = 1 eV on V), with Bader's analysis of the density", "program": "our DFT code", "known_error": "In our tests on over 100 crystals, our DFT code's and VASP's mean charges of an element differed by 0.01 e in the median, and by about 0.3 e at most, in perchlorates, where our DFT code's match a calculation with all the electrons."}, "notes": ["A Bader charge is not an oxidation state: in a salt it's usually smaller, and in an alloy it also counts how the atoms share the space.", "Our own script averages the atoms' charges, and gives any maximum of the density on a bond between two like atoms of a non-metal or metalloid to those atoms.", "The remaining notes are on the crystal's structure and ground state.", "In our tests on five chlorides and bromides, the gap in r²SCAN with a U was up to 1.5 eV too narrow.", "r²SCAN+U+rVV10 can choose the wrong magnetic order, or give one to a crystal that really has none.", "With a U, an order of the d orbitals can distort a crystal far more than it really does."], "caution": "The crystal's structure or ground state is in some doubt; see the notes after the results.", "structure": {"cell": {"a": 6.745, "b": 11.691, "c": 14.035, "beta": 90.44}, "sites": [["K", "4a", 0, 0, 0], ["Mg", "4e", 0, 0.3335, 0.25], ["V", "4e", 0, 0.6679, 0.25], ["Br", "8f", 0.1254, 0.4944, 0.8575], ["Br", "8f", 0.1766, 0.1882, 0.8564], ["Br", "8f", 0.1924, 0.1812, 0.3558]], "relaxed_in": "r²SCAN+U+rVV10 (U = 1 eV on V)", "starting_structure": "a calculated one from the Alexandria database"}, "values": {"mean_charges_e": {"K": 0.86, "Mg": 1.71, "V": 1.66, "Br": -0.7}, "mean_basin_volumes_Å3": {"K": 22.0, "Mg": 5.9, "V": 10.3, "Br": 39.0}}, "ground_state": {"method": "r²SCAN+U+rVV10", "program": "our DFT code", "energy_above_hull_meV_per_atom": 27, "magnetic_order": "ferromagnetic", "kind_of_order_is_decided_in_this_method": false}, "notes_on_the_results": {"notes": ["The remaining notes are on the crystal's structure and ground state.", "The crystal's relaxation began in space group P-31c with 18 atoms in the primitive cell, and didn't keep that symmetry.", "The magnetic order is undecided, since the lowest states are too close to rank with confidence."]}, "run_times": {"this_property": ["Our DFT code, r²SCAN+U+rVV10 single point with Bader charges (18 atoms, 75 k-points, spin-polarised): 70 s on 16 vCPUs (Intel Xeon)."]}}